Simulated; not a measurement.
{"formula": "SbAs", "space_group": "R3m", "property": "the band gap in the modified Becke–Johnson potential, a semilocal stand-in for a hybrid", "method": {"name": "the mBJ potential, starting from the crystal as relaxed in r²SCAN+rVV10", "program": "VASP 6.6.1", "run_in": "mBJ", "in_general": "Tran and Blaha's potential (2009) is made for gaps. It is self-consistent on the ground state's structure and magnetic order, without spin–orbit coupling. In our tests against measured gaps, it erred by 0.2 eV without bias for 29 common s–p semiconductors, where r²SCAN was 0.55 too low. mBJ averaged 0.7 too low for wide-gap insulators, 0.4 for empty d shells and 1.3 for copper(I). Open d shells can be far off. VASP gives the potential and its levels, and our own scripts find the band edges.", "caveats": ["The authors of mBJ fitted its two parameters to the measured band gaps of 23 solids, and this crystal may have been among them.", "SbAs is usually described with Sb and As sharing the one site of arsenic's structure. This is an ordered model of it, in R3m."]}, "structure": {"cell": {"a": 4.056, "c": 10.891}, "sites": [["Sb", "3a", 0, 0, 0.232], ["As", "3a", 0, 0, 0.771]], "relaxed_in": "r²SCAN+rVV10", "starting_structure": "a guess, made by ordering Sb and As on the sites of arsenic's structure, in the cell of an entry of the Crystallography Open Database"}, "values": {"band_gap_in_mBJ_in_eV": 0, "excess_of_the_least_direct_gap_over_the_band_gap_in_mBJ_in_eV": null}, "notes_on_the_results": {"notes": ["Band gap in mBJ, by VASP, on the structure that r²SCAN+rVV10 gave: none, as the valence and conduction bands overlap, by at least 0.52 eV. The valence bands' top is at a point near k = (0.17, 0, 0.77), and the conduction bands' bottom at the zone-boundary point k = (0.5, 0, 0.5). Here k is in the reciprocal axes of the conventional cell.", "The potential's strength c, which follows from the cell's mean of |∇ρ|/ρ, is 1.18. Becke and Johnson's own potential has c = 1.", "Band gap in r²SCAN+rVV10 itself, by our DFT code in the ground state: none, as the valence and conduction bands overlap, by at least 0.56 eV. The valence bands' top is at a point near k = (0.17, 0.01, 0.75), and the conduction bands' bottom at a point near k = (0.49, 0.02, 0.5)."]}, "run_times": {"this_calculation": ["VASP, mBJ ground state and band-edge search (2 atoms, 432 k-points): 79 s on 16 vCPUs (AMD EPYC)."]}}